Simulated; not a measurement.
{"formula": "SrCaNF", "space_group": "R3m", "property": "point defect", "of": {"defect": "N on F's site"}, "method": {"name": "r²SCAN supercell at one k-point, searched from several starting structures in PBEsol, relaxed in VASP, given its energies by single points in our DFT code, corrected for its size, and set against HSE06's band edges", "program": "VASP 6.6.1 for the supercells' structures, with our DFT code for their energies, our DFT code for the band edges and the permittivity, and pydefect 0.10.1 for the correction", "known_error": "This sort of defect wasn't checked systematically, but donors' levels deeper than 0.1 eV were 0.4 eV from measured ones on average, and anion vacancies' 0.6 eV, and localised holes were up to 0.8 eV too deep; formation energies were 0.5 eV off for Schottky and Frenkel pairs, nearly all in halides, and a like calculation of neutral oxygen vacancies was 0.8 eV off. All those tests but the oxygen vacancies' had VASP's energies for the supercells, and not our DFT code's. The cells weren't relaxed again in our DFT code, which would usually change the energies only slightly. A capture's relaxation and emission peak are more sensitive to that."}, "notes": ["Charges from 0 to −2 were calculated, in a supercell of 48 atoms whose images lie 9.6 Å apart. There, at one mean-value k-point, away from Γ, VASP relaxed eight defect structures with PBEsol, and then, with r²SCAN, the best at each charge that the defect held. A relaxation stops, often at its first step in the second functional, once it is predicted to gain under 4 meV more in the first or 8 meV in the second, and that gain is counted. One that runs out of steps may have up to 50 meV left. The size correction (after Kumagai and Oba) uses a static permittivity of 12 to 22 by axis.", "The remaining notes are on the crystal's structure and ground state.", "The gap in r²SCAN is typically 20 to 30% too narrow, by our tests."], "caution": "Some of these results are doubtful; see the notes after them.", "structure": {"cell": {"a": 3.644, "c": 17.791}, "sites": [["Sr", "3a", 0, 0, 0], ["Ca", "3a", 0, 0, 0.4805], ["N", "3a", 0, 0, 0.7462], ["F", "3a", 0, 0, 0.2378]], "relaxed_in": "r²SCAN", "starting_structure": "a calculated one from the Open Quantum Materials Database"}, "values": {"host_band_gap_eV": 2.85, "stable_charges": [0, -1, -2], "further_charges_may_be_stable": true, "transition_levels": [{"charges": "0/-1", "above_valence_band_eV": null, "below_conduction_band_eV": null}, {"charges": "-1/-2", "above_valence_band_eV": 1.29, "below_conduction_band_eV": 1.56, "kind": "hole localised at the defect"}], "formation_energy_with_fermi_level_at_valence_band_top_eV": {"0": null, "-1": 2.46, "-2": 3.75}, "formation_energy_with_fermi_level_in_mid_gap_eV": 0.9, "growth_for_these_energies": {"favours_the_defect": "most", "chemical_potentials_from_elements_at_0_K_eV": {"N": -1.03, "F": -6.23}, "in_equilibrium_with": ["the phases into which the crystal would decompose, in its place", "N₂ gas at 1000 K and 1 bar", "solid Ca₂NF from the Materials Project", "solid Ca₃N₂ from the Materials Project"]}, "opposite_growth": {"chemical_potentials_from_elements_at_0_K_eV": {"N": -1.56, "F": -6.24}, "in_equilibrium_with": ["the phases into which the crystal would decompose, in its place", "solid Sr₂NF (structure by analogy)", "solid SrF₂ from the Materials Project", "solid Sr₂N from the Materials Project"], "adds_to_formation_energy_eV": 0.52}, "unpaired_electrons": {"-1": 1, "-2": 0}, "capture_of_a_carrier": {"charge_before": -1, "captures": "electron", "zero_phonon_line_eV": 1.56, "relaxation_energy_eV": 0.58, "mean_phonon_energy_meV": 45, "huang_rhys_factor": 12.9, "classical_barrier_to_nonradiative_capture_eV": 0.41, "emission_peak_if_radiative_eV": 0.98, "emission_width_at_300_K_eV": 0.46}}, "ground_state": {"method": "r²SCAN", "program": "our DFT code", "energy_above_hull_meV_per_atom": 21, "magnetic_order": "none"}, "notes_on_the_results": {"notes": ["Aligned by the mean electrostatic potential, HSE06's valence-band top lies 0.52 eV below r²SCAN's, and its conduction-band bottom 0.12 eV above r²SCAN's, whose gap is 2.21 eV with the supercell's settings. Unless it is said below, a deep level stays put while those edges move, so its depth changes by that edge's shift.", "The formation energies and levels are from single points in our DFT code with r²SCAN, at the same k-point, on the structures that VASP relaxed: the perfect cell's and the defect's at charges of −1 and −2, and also as the trapped hole distorts it. The elements' energies are our DFT code's too, as the chemical potentials are. The structures, the spins, the orbitals that decide which states count, the band masses and the relaxation that follows a capture are VASP's. So are r²SCAN's own gap and band edges above, and the energy by which the perfect crystal traps a carrier, which therefore compares only roughly with the energies here.", "The level (0/−1) isn't given: a further hole may well be held like the one before it, but this method can't show how deeply. At the level (−1/−2) the hole is localised on a single N (one with 3 Ca and 3 Sr neighbours). Its energy is taken from the orbital that it empties, in the distorted cell with that orbital filled, since r²SCAN would spread it out, and moves with the valence-band top from r²SCAN to HSE06. It isn't known whether the defect can turn positive.", "At a charge of −2, it has 3 Ca at 2.48 Å and 3 Sr at 2.61 Å, where F had 3 Ca at 2.65 Å and 3 Sr at 2.70 Å. At a charge of −1 the defect has the localised hole. 63% of its orbital is on one N. The N's 3 bonds to Ca, of 2.48 Å, lengthen by 0.06 Å, and its 3 bonds to Sr, of 2.61 Å, lengthen by 0.05 Å.", "These energies put the crystal 21 meV per atom above its competing phases of other formulas, which is within the functional's error, so it is taken as level with them, which narrows the chemical potentials' range or fixes them.", "At a charge of −1 the defect can capture an electron from the conduction-band bottom, which frees 1.56 eV. The atoms then move, by 1.3 amu^½ Å in mass-weighted distance, and give 0.58 eV to phonons, so the emission peaks at 0.98 eV. Of that relaxation, 0.35 eV is the correction for the cell's size, mostly for the ions' polarisation beyond it. The motion and its forces are only those within the cell. By the forces that set off that motion, the phonons' mean energy is 45 meV, and so the Huang–Rhys factor is 13. That makes the band 0.38 eV wide at half its height in the cold, and 0.46 eV at 300 K. The two states' parabolas cross 0.41 eV up, which is the classical barrier to capture without light. Any error in HSE06's gap passes into these energies. Stiff modes rule the phonons' mean energy, so the Huang–Rhys factor is a lower bound. In our tests in GaN, this method's emission peaks were 0.15 to 0.9 eV too low.", "By this method a hole also traps itself in the perfect crystal, by 0.49 eV, so no more than the rest of its depth binds it to the defect.", "These numbers aren't settled, and are only for information. With the Fermi level at the valence-band top, the formation energy came out at 2.33 eV or less at a charge of 0. A bound isn't a run's energy, but that of the next charge with a weakly bound carrier added.", "F₂ and N₂ are taken as no richer than at 1000 K and 1 bar, and all else is at 0 K. With the Fermi level less than 0.98 eV below the conduction-band bottom its energy is below zero, so it would form until it had pushed the Fermi level back.", "Only the nearest neighbours are listed, so longer bonds may be left out. HSE06 often makes so wide a gap too narrow, by a few tenths of an eV or, in the widest, by over 2 eV, so levels may lie further from one edge or both than is given, and one just inside the true gap may be missed. The edges' error also passes into the formation energies of charged states, and of those with a shallow or localised carrier."]}, "run_times": {"this_property": ["Our DFT code, r²SCAN single point (4 atoms, 196 k-points): 6 s on 4 vCPUs (Intel Xeon).", "Our DFT code, HSE06 single point with band energies (4 atoms, 196 k-points, bands at 2 k-points): 16 s on 16 vCPUs (AMD EPYC).", "Our DFT code, r²SCAN single point with band energies (4 atoms, 256 k-points, bands at 4 k-points): 6 s on 4 vCPUs (Intel Xeon).", "Our DFT code, r²SCAN DFPT Γ-point phonons, permittivity and Born charges with their ground state (4 atoms, 242 k-points, further k-points of its own for the field's response): 27 s on 4 vCPUs (Intel Xeon).", "pydefect, finite-size charge corrections, 12 runs: 1 to 4 s each on 4 vCPUs, summing to 24 s.", "Our DFT code, r²SCAN single point, 4 runs (48 atoms, 1 k-point): from 11 s (charged cell) to 3.7 min (spin-polarised, charged cell) on 4 vCPUs (Intel Xeon), summing to 7.0 min.", "Our DFT code, r²SCAN single point with band energies (4 atoms, 256 k-points, bands at 22 k-points): 4 s on 4 vCPUs (Intel Xeon).", "Its runs, timed or not, include those on the perfect crystal, and any on an element, but not those behind its hull of competing phases."]}}